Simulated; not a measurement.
{"formula": "Nb2VIr9", "space_group": "P4/mmm", "property": "Mössbauer parameters", "of": {"nucleus": "193Ir"}, "method": {"name": "r²SCAN", "program": "dft", "known_error": "These runs use's own PAW data, which differ from the ground state's."}, "notes": ["Spin–orbit coupling is left out, which can move the gradients at and beside Ir. In our tests it moved some heavy elements' by next to nothing, and Bi's in Bi₂Se₃ by over half.", "Where the asymmetry is near 1, the signs and Vzz's axis say little."], "caution": "Some of these results are doubtful; see the notes after them.", "values": {"sites": {"Ir1": {"isomer_shift_mm_per_s": 0.6, "quadrupole_splitting_mm_per_s": -0.71, "Vzz_1e21_V_per_m2": -4.63, "asymmetry": 0, "Vzz_axis": "along c"}, "Ir2": {"isomer_shift_mm_per_s": 0.6, "quadrupole_splitting_mm_per_s": -0.25, "Vzz_1e21_V_per_m2": -1.43, "asymmetry": 0.92, "Vzz_axis": "at right angles to c"}, "Ir3": {"isomer_shift_mm_per_s": 0.63, "quadrupole_splitting_mm_per_s": -0.26, "Vzz_1e21_V_per_m2": -1.66, "asymmetry": 0, "Vzz_axis": "along c"}, "Ir4": {"isomer_shift_mm_per_s": 0.6, "quadrupole_splitting_mm_per_s": -0.44, "Vzz_1e21_V_per_m2": -2.82, "asymmetry": 0.14, "Vzz_axis": "at right angles to c"}}, "mean_isomer_shift_mm_per_s": 0.61}, "structure": {"cell": {"a": 3.87, "c": 11.611}, "sites": [["Nb", "2g", 0, 0, 0.3309], ["V", "1a", 0, 0, 0], ["Ir", "1c", 0.5, 0.5, 0], ["Ir", "2e", 0, 0.5, 0.5], ["Ir", "2h", 0.5, 0.5, 0.3315], ["Ir", "4i", 0, 0.5, 0.1612]], "relaxed_in": "r²SCAN", "starting_structure": "a calculated one from the Alexandria database"}, "ground_state": {"method": "r²SCAN", "program": "dft", "energy_above_hull_meV_per_atom": 20, "magnetic_order": "none"}, "notes_on_the_results": {"notes": ["The parameters are for atoms at rest. Velocities are for the γ ray of 73 keV. The splitting has the sign of eQVzz, for the ground level's tabulated quadrupole moment Q of +751 mb (Stone, IAEA, INDC(NDS)-0833, 2021). A site's number counts its element's sites in the structure's order.", "At Ir2, a coarser mesh of k-points changes the quadrupole splitting by 0.03 mm/s.", "At Ir3, a coarser mesh of k-points changes the quadrupole splitting by 0.02 mm/s.", "At Ir4, a coarser mesh of k-points changes the quadrupole splitting by 0.02 mm/s.", "By Löwdin's projections in the DFT code, Ir1's d orbitals hold 7.88 electrons, and dxy + dx²−y² − (dxz + dyz)/2 − dz² is +0.01, with z along the axis of Vzz; Ir3's d orbitals hold 7.89 electrons, and dxy + dx²−y² − (dxz + dyz)/2 − dz² is +0.04, with z along the axis of Vzz; Ir4's d orbitals hold 7.89 electrons, and dxy + dx²−y² − (dxz + dyz)/2 − dz² is +0.03, with z along the axis of Vzz. These counts move charge from anions to cations, so they compare only between sites with like neighbours, and to about 0.03 electron. A positive imbalance makes Vzz more positive, but uneven p orbitals, which aren't counted, often outweigh it.", "The isomer shift is against Ir metal, from the density at the nucleus by a straight line that is fitted to the measured shifts of 7 sites. So few sites make the known error itself unsure, and five of them are complex ions, which we calculated in salts of our own choice."]}, "run_times": {"this_property": ["r²SCAN single point with electric field gradients (12 atoms, 1,152 k-points): 2.1 min on 4 vCPUs (Intel Xeon).", "r²SCAN single point with electric field gradients on a coarser k-mesh as a check (12 atoms, 486 k-points): 19 s on 4 vCPUs (Intel Xeon).", "r²SCAN single point (12 atoms, 486 k-points): 27 s on 4 vCPUs (AMD EPYC).", "Together these used 12 vCPU-minutes."]}}